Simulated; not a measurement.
{"formula": "Pd3In", "space_group": "I4/mmm", "property": "phonon spectrum", "method": {"name": "harmonic phonons by finite displacements in r²SCAN", "program": "The DFT code for the forces and phonopy 4.13 for the interpolation, with our own scripts for the force constants and sums", "known_error": "In our tests on crystals that r²SCAN makes metals without moments, the entropy at 298 K was typically 2% from the measured one and at worst 13% too low (13 crystals), the highest optical frequency at Γ, without any longitudinal shift, typically 4% and at worst 14% (14), and the zone's boundary wasn't tested."}, "notes": ["The force constants are from frozen waves at 10 distinct wavevectors, on a superlattice that is at least 11 Å across.", "The electrons are smeared by 0.15 eV, which weakens any anomaly that comes from the Fermi surface.", "The sums over the modes are given whether or not the crystal survives to each temperature, and leave out anharmonicity, thermal expansion and the electrons' part.", "The k-points can move a metal's low modes far: in our tests a denser mesh raised one by half in one metal, and made a large imaginary one real in another.", "An instability that the Fermi surface causes between the calculated wavevectors could be missed, as could a weak one to a uniform strain.", "The Debye temperature is that of a Debye spectrum with the same mean frequency, and can lie far from the usual one, which rests on the sound waves.", "The dispersion's lines are in the reciprocal axes of the conventional cell, and run from Γ up to the wave that doubles the primitive cell. A point with * is interpolated, which is least sure for the lowest branches, and can make a real mode imaginary.", "Wavevectors q are in the reciprocal axes of the conventional cell."], "caution": "The crystal's structure or ground state is in some doubt; see the notes after the results.", "values": {"has_imaginary_modes": false, "highest_frequency_cm-1": 203, "optical_frequencies_at_gamma_cm-1": [132, 138, 145, 145, 151, 151, 156, 156, 199], "frequencies_at_zone_boundary_cm-1": {"q = (1/2, 1/2, 0)": [45, 74, 101, 104, 104, 106, 136, 142, 159, 164, 202, 203], "q = (1/2, 0, 1/2)": [73, 83, 91, 94, 111, 112, 158, 162, 162, 162, 176, 179], "q = (0, 0, 1)": [94, 94, 106, 106, 108, 108, 132, 133, 145, 159, 195, 195]}, "dispersion_cm-1": {"(ζ, 0, 0)": {"ζ = 0": [0, 0, 0, 132, 138, 145, 145, 151, 151, 156, 156, 199], "ζ = 1/4*": [37, 51, 82, 103, 111, 143, 144, 149, 156, 171, 173, 191], "ζ = 1/2": [69, 72, 85, 93, 130, 130, 132, 147, 171, 172, 179, 180], "ζ = 3/4*": [83, 89, 93, 109, 113, 114, 121, 146, 164, 169, 183, 188], "ζ = 1": [94, 94, 106, 106, 108, 108, 132, 133, 145, 159, 195, 195]}, "(ζ, ζ, 0)": {"ζ = 0": [0, 0, 0, 132, 138, 145, 145, 151, 151, 156, 156, 199], "ζ = 1/8*": [28, 38, 59, 112, 121, 143, 144, 149, 153, 166, 170, 194], "ζ = 1/4": [55, 74, 86, 99, 108, 130, 132, 136, 162, 182, 185, 187], "ζ = 3/8*": [57, 81, 83, 109, 111, 114, 122, 143, 164, 167, 198, 198], "ζ = 1/2": [45, 74, 101, 104, 104, 106, 136, 142, 159, 164, 202, 203]}, "(0, 0, ζ)": {"ζ = 0": [0, 0, 0, 132, 138, 145, 145, 151, 151, 156, 156, 199], "ζ = 1/4*": [28, 28, 45, 133, 133, 133, 137, 145, 145, 170, 170, 196], "ζ = 1/2": [57, 57, 86, 116, 116, 133, 135, 136, 136, 183, 183, 189], "ζ = 3/4*": [84, 84, 101, 101, 122, 124, 124, 133, 133, 175, 192, 192], "ζ = 1": [94, 94, 106, 106, 108, 108, 132, 133, 145, 159, 195, 195]}}, "density_of_states": {"bin_width_cm-1": 20, "percent_of_modes": [0, 1, 4, 7, 14, 18, 15, 11, 13, 16, 0]}, "mean_frequency_cm-1": 129, "mean_frequency_by_element_cm-1": {"Pd": 130, "In": 126}, "debye_temperature_of_the_mean_frequency_K": 247, "widest_gap_cm-1": 0, "zero_point_energy_meV_per_atom": 24.0, "vibrational_free_energy_meV_per_atom": {"50 K": 23, "100 K": 18, "200 K": -5, "298 K": -40, "600 K": -192, "1000 K": -452}, "vibrational_entropy_J_per_K_mol_atoms": {"50 K": 4.7, "100 K": 14.7, "200 K": 29.4, "298 K": 38.8, "600 K": 56.0, "1000 K": 68.6}, "isochoric_heat_capacity_J_per_K_mol_atoms": {"50 K": 9.7, "100 K": 18.7, "200 K": 23.1, "298 K": 24.1, "600 K": 24.7, "1000 K": 24.9}, "isochoric_specific_heat_at_298_K_J_per_g_K": 0.222, "mean_on_site_force_constant_N_per_m": {"Pd": 117, "In": 119}, "rms_displacement_along_one_axis_at_298_K_Å": {"Pd": 0.084, "In": 0.082}, "rms_displacement_along_one_axis_at_0_K_Å": {"Pd": 0.038, "In": 0.037}, "rms_displacement_by_axis_at_298_K_Å": {"Pd": {"c": 0.086, "perpendicular to c": 0.083}, "In": {"c": 0.083, "perpendicular to c": 0.082}}}, "structure": {"cell": {"a": 4.122, "c": 7.527}, "sites": [["Pd", "2a", 0, 0, 0], ["Pd", "4d", 0, 0.5, 0.25], ["In", "2b", 0, 0, 0.5]], "relaxed_in": "r²SCAN", "starting_structure": "a calculated one from the Materials Project"}, "ground_state": {"method": "r²SCAN", "program": "dft", "energy_above_hull_meV_per_atom": 6, "magnetic_order": "none"}, "notes_on_the_results": {"notes": ["The zone's boundary is listed only where a wave doubles the cell. The softest mode there has 82% of its kinetic energy on Pd and 18% on In. Pd moves furthest.", "The spectrum has no gap wider than 6 cm⁻¹.", "The remaining notes are on the crystal's structure and ground state.", "The crystal lies 6 meV per atom above another structure of this formula, one from the Materials Project in space group I4/mmm too but with its atoms arranged differently."]}, "run_times": {"this_property": ["r²SCAN single point (4 atoms, 2,304 k-points): 15 s on 4 vCPUs (AMD EPYC).", "r²SCAN single point, 8 runs: from 16 s (4 atoms, 2,304 k-points) to 47 s (8 atoms, 1,152 k-points) on 16 vCPUs (AMD EPYC), summing to 3.3 min.", "r²SCAN single point, 21 runs: from 32 s (8 atoms, 1,152 k-points) to 4.9 min (16 atoms, 576 k-points) on 16 vCPUs, summing to 43 min.", "phonopy, phonon spectrum and thermal properties from given force constants (4 atoms): 2 s on 4 vCPUs (AMD EPYC).", "phonopy, phonon density of states from given force constants (4 atoms): 2 s on 4 vCPUs (AMD EPYC).", "phonopy, phonon dispersion from given force constants (4 atoms): 2 s on 4 vCPUs (AMD EPYC).", "Together these used 12 vCPU-hours."]}}